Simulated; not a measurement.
{"formula": "Ba3Sn2Sb2", "space_group": "C2/m", "property": "spin–orbit splittings at the band edges", "method": {"name": "r²SCAN with spin–orbit coupling", "program": "dft", "known_error": "In our tests on 11 semiconductors with no atom heavier than tellurium, r²SCAN's split-off energies were typically 5% under the measured ones (in Carrier and Wei, arXiv:cond-mat/0403409), while its gaps are usually too narrow, and its spin splittings have had only one test against measurement (Sakano et al., arXiv:1205.3005)."}, "notes": ["The bands, and so the gap, were made self-consistent with spin–orbit coupling, with no atom moved."], "caution": "The crystal's structure or ground state is in some doubt; see the notes after the results.", "structure": {"cell": {"a": 13.076, "b": 4.805, "c": 9.747, "beta": 120.39}, "sites": [["Ba", "2a", 0, 0, 0], ["Ba", "4i", 0.165, 0, 0.6199], ["Sn", "4i", 0.2906, 0, 0.1045], ["Sb", "4i", 0.4581, 0, 0.7012]], "relaxed_in": "r²SCAN+rVV10", "starting_structure": "a calculated one from the Alexandria database"}, "values": {"r²SCAN_gap_without_the_coupling_eV": 0.06, "r²SCAN_gap_with_the_coupling_eV": 0.0}, "ground_state": {"method": "r²SCAN+rVV10", "program": "dft", "energy_above_hull_meV_per_atom": 31, "magnetic_order": "none"}, "notes_on_the_results": {"notes": ["With the coupling any gap is under 0.05 eV in this functional, so there are no band edges to tell of.", "HSE06 with the coupling keeps a gap, of 0.05 eV.", "The remaining notes are on the crystal's structure and ground state.", "In r²SCAN+rVV10, a gap as narrow as this crystal's is often half the real one, or less."]}, "run_times": {"this_property": ["r²SCAN single point, 2 runs (7 atoms): 7 s (36 k-points) and 17 s (180 k-points) on 4 vCPUs (AMD EPYC).", "r²SCAN single point with band energies (7 atoms, 108 k-points, bands at 157 k-points): 6 s on 16 vCPUs (AMD EPYC).", "r²SCAN single point with band energies, 2 runs (7 atoms, 108 k-points, bands at 5 k-points): 12 s each on 4 vCPUs (AMD EPYC).", "r²SCAN+SOC single point with band energies (7 atoms, 60 k-points, with a search for the band edges over many further k-points): 24 s on 16 vCPUs (AMD EPYC).", "Together these used 11 vCPU-minutes."]}}